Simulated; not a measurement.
{"material": "amorphous Si₈₈H₁₂ at 2.372 g/cm³", "family": "covalent amorphous films", "design": {"base": "Si", "second": "H", "second_percent": 12, "third": null, "third_percent": 0, "fourth": null, "fourth_percent": 0, "packing": 104}, "nominal_atomic_percent": {"H": 12.0, "Si": 88.0}, "method": "One cell of this glass, which learned potentials quenched from the melt and DFT then relaxed. One cell's values scatter about the glass's. Springs hindered gas molecules from forming while it was hot, and where there is Si they also hinder any O from bonding to C or H. The density is an input. So fast a quench leaves far more dangling bonds than a real film has, and the composition may really crystallise or unmix. VASP then calculated the cells in r²SCAN+rVV10 at one k-point, without spin. A cell counts as relaxed if no force is over 0.15 eV/Å. A learned potential proposes how the ions follow a strain or a field, and directions in which it slides are pinned. That can leave one cell's modulus a fifth too high. The moduli are Voigt's averages, an upper bound. Neighbours are counted within 0.4 Å of the sum of their covalent radii but not across four-membered rings, and their means are over the atoms other than hydrogen. The mean bond length averages each kind of bond's median, and leaves out bonds to hydrogen. The formation energy is from the elements' crystals and molecules, whose runs had their own cutoff and k-meshes, with no correction. The electrons' responses are plain r²SCAN's. The spectrum is of independent electrons on a finer mesh, with the empty bands raised by HSE06's shift. The index is at 633 nm, from ε∞ in a finite field, with that spectrum's dispersion. A defect's absorption can pull a cell's index below √ε∞.", "check_against_measurements": {"summary": "Against measurements on deposited films, at their measured densities, this method's mean error, and its root-mean-square error in a change, were: Young's modulus 15% high and 31% (9 cases, and 4 with no value); index 31% high and 76% (10 cases, and 7 with no value); dielectric constant κ 4% low and 23% (13 cases, and 1 with no value). Over amorphous materials of all sorts, they were 1% high and 2% for 50 bond lengths, and 1% high and 13% for 53 coordination numbers. The index did no better than predicting no change. No formation energy or thermal conductivity was compared.", "properties": {"Young's modulus": {"bar": "missed, with an error in a change of 31%, against a bar of 22% and 143% for predicting no change", "least_change_taken_as_resolved": "37%"}, "dielectric constant κ": {"bar": "missed, with an error in a change of 23%, against a bar of 15% and 40% for predicting no change", "least_change_taken_as_resolved": "27%"}, "mean bond length": {"bar": "missed, with an error in a change of 2.7% among films, against a bar of 2% and 22% for predicting no change", "least_change_taken_as_resolved": "4%"}, "mean coordination number": {"bar": "missed, with an error in a change of 13% (15% among films), against a bar of 10% and 69% for predicting no change", "least_change_taken_as_resolved": "17%"}}, "failed": {"refractive index": "an error in a change of 76%, against a bar of 3.5% and 18% for predicting no change"}}, "atoms_in_the_cell": {"H": 14, "Si": 98}, "density_g_per_cm3": 2.372, "youngs_modulus_gpa": 118.039, "mean_coordination": 3.99, "mean_bond_length_angstrom": 2.324, "formation_energy_ev_per_atom": 0.252, "pressure_gpa": 4.657, "bulk_modulus_gpa": 86.667, "shear_modulus_gpa": 46.362, "failures": [], "structure_from_the_learned_potential": {"cubic_cell_side_angstrom": 12.465, "positions_angstrom": {"H": [[1.234, 5.12, 0.91], [8.645, 2.186, 5.069], [7.384, 8.863, 1.603], [6.337, 0.223, 4.316], [0.867, 9.197, 10.935], [0.843, 5.216, 3.051], [5.848, 0.816, 2.516], [5.035, 1.511, 8.837], [9.237, 8.925, 2.476], [9.85, 3.495, 0.195], [7.672, 2.39, 3.5], [7.196, 2.417, 7.655], [9.667, 5.818, 11.892], [9.673, 2.664, 6.844]], "Si": [[5.191, 11.929, 9.376], [3.25, 5.254, 7.029], [10.925, 4.834, 2.123], [5.647, 9.701, 9.793], [11.058, 0.253, 5.547], [10.49, 11.472, 2.369], [10.061, 5.25, 10.437], [4.032, 0.701, 5.83], [3.796, 4.44, 1.67], [6.696, 3.825, 10.134], [11.772, 11.444, 8.855], [4.011, 7.052, 11.825], [0.786, 2.901, 9.552], [2.464, 12.301, 11.438], [6.338, 7.076, 11.71], [3.636, 8.556, 4.52], [8.91, 3.512, 9.584], [4.638, 8.601, 7.978], [10.134, 8.082, 1.657], [5.702, 12.178, 7.127], [4.606, 8.303, 2.465], [12.172, 7.6, 8.488], [9.464, 9.023, 10.485], [7.084, 5.869, 1.054], [2.251, 1.019, 7.345], [1.408, 9.867, 1.74], [10.94, 9.12, 12.245], [6.558, 3.353, 3.586], [6.013, 3.871, 1.419], [9.507, 10.709, 8.91], [3.069, 2.911, 0.105], [4.907, 10.389, 1.388], [8.43, 9.351, 7.281], [2.374, 6.803, 5.486], [9.301, 4.004, 7.383], [0.488, 10.207, 5.497], [12.174, 4.505, 10.826], [0.558, 8.023, 6.352], [4.207, 0.928, 0.042], [7.309, 9.149, 11.303], [8.189, 11.574, 2.122], [9.473, 1.067, 1.976], [10.839, 10.617, 4.514], [3.632, 9.09, 10.811], [0.337, 0.358, 12.139], [12.008, 10.931, 0.769], [4.827, 2.747, 5.022], [1.611, 1.675, 3.217], [3.263, 6.727, 1.478], [6.862, 10.957, 0.259], [4.328, 6.438, 8.68], [3.089, 3.462, 3.659], [7.922, 7.082, 8.002], [2.913, 12.087, 9.176], [1.542, 4.989, 4.342], [1.116, 7.574, 1.564], [3.056, 12.428, 3.847], [10.893, 5.161, 6.162], [11.222, 7.236, 5.18], [5.212, 4.064, 6.893], [3.001, 10.389, 0.106], [4.888, 2.993, 8.97], [9.461, 8.769, 5.28], [1.671, 3.367, 7.464], [6.466, 6.125, 9.615], [7.543, 11.816, 4.353], [7.49, 5.322, 4.51], [4.614, 0.074, 2.153], [9.951, 7.148, 9.152], [6.285, 0.363, 11.315], [2.968, 3.405, 10.319], [9.655, 4.658, 4.274], [8.201, 0.058, 9.578], [2.71, 9.779, 8.742], [10.326, 2.786, 3.225], [6.781, 10.466, 6.073], [11.986, 0.964, 10.082], [0.36, 7.87, 11.848], [2.968, 5.718, 10.331], [6.801, 7.74, 2.383], [8.842, 0.834, 5.632], [1.067, 2.097, 0.994], [0.514, 9.558, 9.37], [5.537, 8.596, 5.797], [9.166, 2.185, 0.005], [0.794, 6.394, 10.152], [11.741, 6.943, 2.889], [0.353, 12.094, 6.907], [9.33, 6.013, 1.007], [7.357, 5.104, 6.78], [9.77, 1.533, 10.359], [6.879, 2.576, 12.118], [7.568, 0.978, 7.543], [2.173, 10.304, 3.926], [7.404, 7.662, 4.575], [0.123, 4.166, 0.632], [0.193, 3.763, 5.753], [12.103, 1.967, 4.395]]}}, "structure_relaxed_by_dft": {"cubic_cell_side_angstrom": 12.465, "positions_angstrom": {"H": [[1.482, 5.089, 0.561], [8.797, 2.175, 4.935], [7.444, 8.798, 1.606], [6.33, 0.264, 4.376], [0.785, 9.199, 10.969], [0.976, 5.119, 2.923], [5.794, 0.837, 2.602], [4.938, 1.505, 8.781], [9.402, 9.073, 2.648], [10.01, 3.487, 0.148], [7.677, 2.375, 3.553], [7.26, 2.433, 7.713], [9.543, 5.688, 11.96], [9.651, 2.737, 6.705]], "Si": [[5.229, 11.965, 9.449], [3.249, 5.249, 7.018], [11.201, 4.788, 1.951], [5.654, 9.719, 9.832], [11.055, 0.254, 5.609], [10.517, 11.54, 2.394], [9.975, 5.275, 10.59], [4.025, 0.65, 5.85], [3.804, 4.427, 1.682], [6.716, 3.798, 10.111], [11.816, 11.415, 8.876], [4.045, 7.029, 11.856], [0.783, 2.897, 9.485], [2.459, 12.312, 11.46], [6.39, 7.05, 11.724], [3.635, 8.579, 4.532], [8.949, 3.539, 9.527], [4.665, 8.615, 8.009], [10.107, 8.086, 1.797], [5.72, 12.208, 7.187], [4.609, 8.315, 2.487], [12.141, 7.565, 8.466], [9.459, 9.009, 10.446], [7.131, 5.821, 1.065], [2.256, 1.038, 7.348], [1.39, 9.87, 1.717], [10.845, 9.025, 12.281], [6.52, 3.292, 3.576], [6.021, 3.839, 1.405], [9.565, 10.7, 8.858], [3.085, 2.875, 0.12], [4.927, 10.395, 1.402], [8.45, 9.342, 7.263], [2.378, 6.788, 5.454], [9.28, 4.05, 7.317], [0.463, 10.198, 5.505], [12.119, 4.484, 10.711], [0.586, 8.019, 6.36], [4.196, 0.907, 0.114], [7.325, 9.155, 11.314], [8.205, 11.661, 2.114], [9.523, 1.155, 1.991], [10.807, 10.65, 4.533], [3.655, 9.071, 10.828], [0.309, 0.33, 12.122], [11.949, 10.884, 0.748], [4.833, 2.675, 5.045], [1.563, 1.682, 3.232], [3.289, 6.719, 1.506], [6.877, 10.983, 0.258], [4.3, 6.448, 8.676], [3.108, 3.425, 3.676], [7.902, 7.084, 8.011], [2.932, 12.117, 9.202], [1.551, 4.976, 4.288], [1.149, 7.58, 1.55], [2.998, 12.408, 3.886], [10.721, 5.197, 5.918], [11.26, 7.286, 5.134], [5.168, 4.007, 6.925], [3.024, 10.388, 0.115], [4.839, 2.974, 9.008], [9.445, 8.756, 5.246], [1.617, 3.406, 7.397], [6.441, 6.104, 9.616], [7.539, 11.849, 4.349], [7.211, 5.307, 4.608], [4.573, 0.066, 2.218], [9.929, 7.097, 9.174], [6.207, 0.403, 11.402], [2.932, 3.392, 10.34], [9.37, 4.892, 4.0], [8.209, 12.44, 9.554], [2.738, 9.793, 8.757], [10.355, 2.974, 3.184], [6.795, 10.508, 6.096], [11.982, 0.967, 10.053], [0.282, 7.803, 11.85], [2.973, 5.72, 10.353], [6.788, 7.709, 2.388], [8.851, 0.859, 5.625], [1.058, 2.08, 0.973], [0.541, 9.508, 9.347], [5.53, 8.653, 5.819], [9.27, 2.198, 12.425], [0.792, 6.378, 10.114], [11.806, 6.907, 2.861], [0.399, 12.082, 6.918], [9.273, 5.952, 1.789], [7.274, 5.085, 6.85], [9.752, 1.519, 10.28], [6.963, 2.586, 12.109], [7.603, 0.991, 7.544], [2.132, 10.278, 3.914], [7.34, 7.64, 4.595], [0.291, 4.192, 0.434], [0.107, 3.832, 5.691], [12.033, 1.986, 4.41]]}}, "run_times": ["melt and quenches on learned NEPs in LAMMPS, and an anneal on PET-MAD-S 1.6, 6 runs (105 to 112 atoms): 5,459 to 7,091 s each on 4 vCPUs (AMD EPYC).", "r²SCAN+rVV10 relaxation in VASP, 6 runs (105 to 112 atoms): 245 to 587 s each on 16 vCPUs (AMD EPYC, Intel Xeon).", "r²SCAN response to a field in VASP, 2 runs (106 to 112 atoms): 857 to 1,453 s each on 16 vCPUs (AMD EPYC).", "r²SCAN+rVV10 force constants in VASP, 2 runs (106 to 112 atoms): 411 to 519 s each on 16 vCPUs (AMD EPYC).", "r²SCAN+rVV10 elastic constants in VASP, 6 runs (105 to 112 atoms): 359 to 857 s each on 16 vCPUs (AMD EPYC, Intel Xeon).", "HSE06 levels in VASP, 4 runs (106 to 112 atoms): 46 to 101 s each on 16 vCPUs (AMD EPYC, Intel Xeon).", "r²SCAN optical spectrum in VASP, 4 runs (106 to 112 atoms): 197 to 535 s each on 16 vCPUs (AMD EPYC).", "r²SCAN response to a field in VASP, with no result, 2 runs: 39 to 78 s each on 16 vCPUs (AMD EPYC)."]}